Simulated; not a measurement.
{"formula": "ErFeB4", "space_group": "Pbam", "property": "Bader charges", "method": {"name": "r²SCAN, with Bader's analysis of the density", "program": "our DFT code", "known_error": "In our tests on ten compounds of lanthanides with 4f in the core, our DFT code's charge on the lanthanide was 0.03 to 0.08 e higher than VASP's, and no other element's differed by more."}, "notes": ["A Bader charge is not an oxidation state: in a salt it's usually smaller, and in an alloy it also counts how the atoms share the space.", "Our own script averages the atoms' charges, and gives any maximum of the density on a bond between two like atoms of a non-metal or metalloid to those atoms.", "Electrons between the atoms, as in an electride, count as an atom's unless the density has a maximum there.", "The remaining notes are on the crystal's structure and ground state.", "Er is calculated as trivalent, with its 4f electrons held in the core, so their moment and levels are left out. Its PAW file is pslibrary's, regenerated with an added f projector that was set by agreement with VASP.", "r²SCAN can give a metal moments that are too large, or that the real one lacks, and can choose the wrong order."], "caution": "The crystal's structure or ground state is in some doubt; see the notes after the results.", "structure": {"cell": {"a": 5.858, "b": 11.333, "c": 3.382}, "sites": [["Er", "4g", 0.127, 0.1499, 0], ["Fe", "4g", 0.1284, 0.4148, 0], ["B", "4h", 0.0228, 0.6915, 0.5], ["B", "4h", 0.1128, 0.5469, 0.5], ["B", "4h", 0.1385, 0.9679, 0.5], ["B", "4h", 0.2179, 0.816, 0.5]], "relaxed_in": "r²SCAN", "starting_structure": "a calculated one from the Materials Project"}, "values": {"mean_charges_e": {"Er": 1.71, "Fe": 0.47, "B": -0.55}, "mean_basin_volumes_Å3": {"Er": 12.5, "Fe": 9.7, "B": 8.5}}, "ground_state": {"method": "r²SCAN", "program": "our DFT code", "energy_above_hull_meV_per_atom": 0, "magnetic_order_without_4f_moments": "antiferromagnetic", "kind_of_order_is_decided_in_this_method": false}, "notes_on_the_results": {"notes": ["The remaining notes are on the crystal's structure and ground state.", "The magnetic order is undecided, since the lowest states are too close to rank with confidence."]}, "run_times": {"this_property": ["Our DFT code, r²SCAN single point with Bader charges (24 atoms, 396 k-points, spin-polarised): 80 s on 16 vCPUs (AMD EPYC)."]}}